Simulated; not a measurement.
{"formula": "PdB2O4", "space_group": "I-42d", "property": "point defect", "of": {"defect": "Al on B's site", "site": ["B", "8d", 0.9992, 0.25, 0.125]}, "method": {"name": "r²SCAN supercell at one k-point, searched from several starting structures in PBEsol, relaxed in VASP, given its energies by single points in our DFT code, corrected for its size, and set against HSE06's band edges", "program": "VASP 6.6.1 for the supercells' structures, with our DFT code for their energies, our DFT code for the band edges and the permittivity, and pydefect 0.10.1 for the correction", "known_error": "This sort of defect wasn't checked systematically, but donors' levels deeper than 0.1 eV were 0.4 eV from measured ones on average, and anion vacancies' 0.6 eV; formation energies were 0.5 eV off for Schottky and Frenkel pairs, nearly all in halides, and a like calculation of neutral oxygen vacancies was 0.8 eV off. All those tests but the oxygen vacancies' had VASP's energies for the supercells, and not our DFT code's. The cells weren't relaxed again in our DFT code, which would usually change the energies only slightly."}, "notes": ["An electron that might trap itself beside it wasn't sought. Only the nearest neighbours are listed, so longer bonds may be left out. In such a compound of Pd, HSE06's gap may be too wide as well as too narrow, and the levels' depths err with it. The edges' error also passes into the formation energies of charged states, and of those with a shallow or localised carrier.", "The remaining notes are on the crystal's structure and ground state.", "In our tests on compounds of Rh, Ir, Pd, Pt or Au with oxygen or a halogen, the gap in r²SCAN was typically 30 to 50% narrower than HSE06's, which may itself be too wide."], "caution": "Some of these results are doubtful; see the notes after them.", "structure": {"cell": {"a": 11.685, "c": 5.709}, "sites": [["Pd", "4a", 0, 0, 0], ["Pd", "8d", 0.4196, 0.25, 0.125], ["B", "8d", 0.9992, 0.25, 0.125], ["B", "16e", 0.1483, 0.6846, 0.4465], ["O", "8d", 0.2487, 0.25, 0.125], ["O", "8d", 0.5893, 0.25, 0.125], ["O", "16e", 0.0698, 0.6625, 0.248], ["O", "16e", 0.0736, 0.1872, 0.2913]], "relaxed_in": "r²SCAN", "starting_structure": "a measured one from the Crystallography Open Database"}, "values": {"host_band_gap_eV": 2.92, "stable_charges": [0], "transition_levels": [], "formation_energy_with_fermi_level_at_valence_band_top_eV": {"0": 1.36}, "formation_energy_with_fermi_level_in_mid_gap_eV": 1.36, "growth_for_these_energies": {"favours_the_defect": "most", "chemical_potentials_from_elements_at_0_K_eV": {"Al": -6.65, "B": -4.64}, "in_equilibrium_with": ["solid PdO from the Materials Project", "solid Al₄B₆O₁₅ from the Materials Project"]}}, "ground_state": {"method": "r²SCAN", "program": "our DFT code", "energy_above_hull_meV_per_atom": 0, "magnetic_order": "none"}, "notes_on_the_results": {"notes": ["Charges from +2 to −2 were calculated, in a supercell of 126 atoms whose images lie 11.7 Å apart. There, at one mean-value k-point, away from Γ, VASP relaxed 16 defect structures with PBEsol, and then, with r²SCAN, the best at each charge that the defect held. A relaxation stops, often at its first step in the second functional, once it is predicted to gain under 4 meV more in the first or 8 meV in the second, and that gain is counted. One that runs out of steps may have up to 50 meV left. The size correction (after Kumagai and Oba) uses a static permittivity of 6.3 to 6.5 by axis. Of two sites it is on the one that is lowest at a charge of 0, by 0.43 eV in PBEsol. Its other charges were started only there, and on another site its levels may differ.", "Aligned by the mean electrostatic potential, HSE06's valence-band top lies 1.04 eV below r²SCAN's, and its conduction-band bottom 0.71 eV above r²SCAN's, whose gap is 1.18 eV with the supercell's settings. Unless it is said below, a deep level stays put while those edges move, so its depth changes by that edge's shift.", "The formation energies and levels are from single points in our DFT code with r²SCAN, at the same k-point, on the structures that VASP relaxed: the perfect cell's and the defect's at a charge of 0. The elements' energies are our DFT code's too, as the chemical potentials are. The structures, the spins and the orbitals that decide which states count are VASP's. So are r²SCAN's own gap and band edges above.", "The defect is neutral at every Fermi level, with no level in the gap.", "At a charge of 0, it has 4 O at 1.70 to 1.73 Å, where B had 4 O at 1.48 Å.", "O₂ is taken as no richer than at 1000 K and 1 bar, and all else is at 0 K. The supercell's shape and volume were held, and the strain around this Al reaches its images, so the formation energies may be too high or too low."]}, "run_times": {"this_property": ["Our DFT code, r²SCAN single point (42 atoms, 24 k-points): 22 s on 4 vCPUs (Intel Xeon).", "Our DFT code, HSE06 single point with band energies (42 atoms, 45 k-points, bands at 2 k-points): 4.4 min on 16 vCPUs (Intel Xeon).", "Our DFT code, r²SCAN single point with band energies (42 atoms, 45 k-points, bands at 4 k-points): 27 s on 4 vCPUs (Intel Xeon).", "Our DFT code, r²SCAN DFPT Γ-point phonons, permittivity and Born charges with their ground state (42 atoms, 81 k-points, further k-points of its own for the field's response): 5.7 min on 16 vCPUs (AMD EPYC).", "pydefect, finite-size charge corrections, 13 runs: 2 to 3 s each on 4 vCPUs, summing to 31 s.", "Our DFT code, r²SCAN single point, 2 runs (126 atoms, 1 k-point): 1.8 to 1.9 min each on 4 vCPUs (Intel Xeon).", "Its runs, timed or not, include those on the perfect crystal, and any on an element, but not those behind its hull of competing phases."]}}